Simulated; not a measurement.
{"formula": "Ba6RhPt2Au", "space_group": "R3", "property": "relaxed structure and formation energy", "method": {"name": "r²SCAN", "program": "our DFT code", "known_error": "On alloys and other crystals with few anions or none in our tests, it missed measured formation enthalpies by 0.05 eV per atom and volumes by 1.5% on average. Its competing phases and elements may have used any of our builds. Put on one zero, their energies agreed within 0.13 meV per atom in nine of ten, but about one magnetic run in fifty ended in another state."}, "notes": ["A learned potential took the relaxation's first steps, and DFT finished it. No distortion of lower symmetry was looked for, except any that an order of spins or orbitals brings, so the crystal may be unstable against one.", "The values with spin–orbit coupling rest on a further run, with no atom moved and the spins started along c. All the others leave it out. In our tests on six compounds, our DFT code and VASP differed by 0.01 eV per atom on average in the coupling's effect on the formation energy.", "The hull is built from a list of measured and predicted phases of these elements, in the same method. Most of those were relaxed by a learned potential and then loosely by DFT, which in a few left the potential's cell as it was.", "In our tests the cohesive energies of 22 transition metals missed by 0.4 eV per atom on average, and a compound carries its elements' errors in proportion.", "The states at the Fermi level are averaged over about 0.1 eV.", "A label such as Ba1 counts that element's sites, in the structure's order.", "The formation energy is relative to bcc Ba, fcc Rh, fcc Pt and fcc Au.", "Our list of phases has no other structure of this formula, so none was compared."], "caution": "Some of these results are doubtful; see the notes after them.", "values": {"formation_energy_eV_per_atom": -0.583, "energy_above_hull_meV_per_atom": 53, "cohesive_energy_eV_per_atom": 3.83, "band_gap_eV": 0.0, "states_at_fermi_level_per_eV_per_atom": 0.56, "unenhanced_sommerfeld_coefficient_mJ_per_K2_per_mol_of_atoms": 1.33, "density_g_per_cm3": 6.38, "volume_Å3_per_atom": 39.38, "magnetic_order": "ferromagnetic", "kind_of_order_is_decided_in_this_method": false, "net_moment_μB_per_formula_unit": 0.33, "formation_energy_with_spin_orbit_eV_per_atom": -0.545, "band_gap_with_spin_orbit_eV": 0.0, "dimensions_of_bonding": 3, "is_polar": true, "nearest_neighbours_Å": {"Ba–Rh": 3.07, "Ba–Pt": 3.16, "Ba–Au": 3.31}, "neighbours": {"Ba1": "1 Rh at 3.09 Å, 2 Pt at 3.17 and 3.18 Å and 1 Au at 3.33 Å", "Ba2": "1 Rh at 3.07 Å, 2 Pt at 3.16 and 3.18 Å and 1 Au at 3.31 Å", "Rh": "6 Ba (3 at 3.07 and 3 at 3.09 Å) [octahedron, angles 86 to 93°]", "Pt1": "6 Ba (3 at 3.16 and 3 at 3.17 Å) [octahedron, angles 86 to 92°]", "Pt2": "6 Ba at 3.18 Å [octahedron, angles 82 to 94°]", "Au": "6 Ba (3 at 3.31 and 3 at 3.33 Å) [octahedron, angles 85 to 95°]"}, "shortest_distances_of_other_pairs_Å": {"Pt–Au": 3.91, "Rh–Pt": 3.98}, "lowest_mixture_of_other_formulas": [{"formula": "Ba2Pt", "space_group": "R-3m", "share_of_atoms": 0.6, "formation_energy_eV_per_atom": -0.723, "structure_is_from": "Alexandria"}, {"formula": "BaAu", "space_group": "Pnma", "share_of_atoms": 0.2, "formation_energy_eV_per_atom": -0.789, "structure_is_from": "the Materials Project"}, {"formula": "BaRh", "space_group": "R-3m", "share_of_atoms": 0.2, "formation_energy_eV_per_atom": -0.223, "structure_is_from": "Alexandria"}], "energy_above_that_mixture_meV_per_atom": 53}, "structure": {"cell": {"a": 7.83, "c": 22.25}, "sites": [["Ba", "9b", 0.0008, 0.3376, 0], ["Ba", "9b", 0.034, 0.6828, 0.494], ["Rh", "3a", 0, 0, 0.742], ["Pt", "3a", 0, 0, 0.4151], ["Pt", "3a", 0, 0, 0.9207], ["Au", "3a", 0, 0, 0.2395]], "relaxed_in": "r²SCAN", "before_relaxation": {"source": "a calculated one from the Alexandria database", "space_group": "R3", "cell": {"a": 7.925, "c": 22.406}, "sites": [["Ba", "9b", 0.001, 0.3377, 0], ["Ba", "9b", 0.0329, 0.6839, 0.4949], ["Rh", "3a", 0, 0, 0.7428], ["Pt", "3a", 0, 0, 0.4151], ["Pt", "3a", 0, 0, 0.9208], ["Au", "3a", 0, 0, 0.2397]]}}, "notes_on_the_results": {"notes": ["The magnetic order is undecided, since no order with opposed spins was tried. DFT often gives a metal weak moments that the real one lacks, so this one's may not be real.", "Its states at the Fermi level have no value with spin–orbit coupling, since the ground state and the further runs with it and without it don't all have the same net moment, which may or may not be the coupling's doing."]}, "run_times": {"relaxation_and_ground_state": ["The learned potential PET-MAD, first guess at the structure, which DFT may not use (10 atoms): 14 s on 4 vCPUs (AMD EPYC).", "Our DFT code, r²SCAN single point, 2 runs (10 atoms): 16 s (98 k-points, light settings) and 24 s (3×3×3 k-mesh, spin-polarised) on 4 vCPUs (AMD EPYC).", "Our DFT code, r²SCAN single point, 2 runs (10 atoms, 98 k-points, spin-polarised, light settings): 10 to 15 s each on 16 vCPUs (AMD EPYC).", "Our DFT code, r²SCAN relaxation, 2 runs (10 atoms, spin-polarised): 50 s (245 k-points, 4 steps) and 63 s (100 k-points, 7 steps) on 16 vCPUs (AMD EPYC).", "Our DFT code, r²SCAN single point with band energies (10 atoms, 245 k-points, bands at 112 k-points, spin-polarised): 65 s on 16 vCPUs (AMD EPYC).", "Our DFT code, r²SCAN single point with density of states (10 atoms, 4×4×4 k-mesh, 8×8×8 k-mesh for the density of states, spin-polarised): 33 s on 16 vCPUs (AMD EPYC).", "Our DFT code, r²SCAN+SOC single point with density of states (10 atoms, 4×4×4 k-mesh, 8×8×8 k-mesh for the density of states): 4.9 min on 16 vCPUs (Intel Xeon).", "Together these used 2.4 vCPU-hours."]}}